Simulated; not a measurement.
{"formula": "Cs2CdGe3Se8", "space_group": "P2_12_12_1", "property": "relaxed structure and ground state", "method": {"name": "r²SCAN", "program": "dft", "in_general": "The crystal is relaxed with density functional theory in a plane-wave PAW code, using r²SCAN, a meta-GGA functional, with spin. DFT starts from a learned potential's guess (PET-MAD or PET-OMat) where that lies near the starting structure, and from the starting structure too where the guess goes far. A few collinear magnetic orders are tried wherever a moment survives, and the relaxation keeps the starting symmetry unless such an order lowers it. All this is at 0 K, for perfectly ordered crystals, without zero-point energy, spin–orbit coupling, a Hubbard U or long-range dispersion forces."}, "values": {"volume_Å3_per_atom": 33.02, "density_g_per_cm3": 4.41, "formation_energy_eV_per_atom": -0.758, "cohesive_energy_eV_per_atom": 3.21, "band_gap_eV": 1.98, "least_direct_gap_eV": 1.98, "magnetic_order": "none"}, "structure": {"cell": {"a": 7.801, "b": 13.185, "c": 17.975}, "sites": [["Cs", "4a", 0.2218, 0.199, 0.3482], ["Cs", "4a", 0.2444, 0.1235, 0.9472], ["Cd", "4a", 0.0171, -0.0015, 0.6523], ["Ge", "4a", 0.0194, 0.5301, 0.3453], ["Ge", "4a", 0.2329, 0.5517, 0.6768], ["Ge", "4a", 0.2429, 0.5547, 0.0178], ["Se", "4a", 0.0007, 0.9204, 0.2629], ["Se", "4a", 0.0024, 0.4117, 0.4487], ["Se", "4a", 0.0039, 0.1238, 0.7679], ["Se", "4a", 0.0089, 0.1172, 0.5318], ["Se", "4a", 0.2088, 0.3768, 0.6395], ["Se", "4a", 0.2238, 0.132, 0.1515], ["Se", "4a", 0.2329, 0.3791, 0.0536], ["Se", "4a", 0.2405, 0.3676, 0.8431]], "relaxed_in": "r²SCAN", "starting_structure": "a measured one from the Crystallography Open Database", "before_relaxation": {"space_group": "P2_12_12_1", "cell": {"a": 7.705, "b": 12.682, "c": 17.821}, "sites": [["Cs", "4a", 0.2319, 0.1877, 0.3469], ["Cs", "4a", 0.2455, 0.1227, 0.9483], ["Cd", "4a", 0.0206, 0.0009, 0.6529], ["Ge", "4a", 0.0205, 0.527, 0.3455], ["Ge", "4a", 0.2355, 0.5508, 0.6759], ["Ge", "4a", 0.2397, 0.5618, 0.0166], ["Se", "4a", 0.002, 0.9136, 0.2626], ["Se", "4a", 0.0029, 0.4026, 0.4477], ["Se", "4a", 0.0079, 0.1244, 0.7716], ["Se", "4a", 0.0149, 0.1254, 0.5337], ["Se", "4a", 0.2187, 0.3691, 0.6398], ["Se", "4a", 0.2219, 0.1349, 0.1502], ["Se", "4a", 0.2316, 0.3803, 0.0514], ["Se", "4a", 0.2381, 0.3667, 0.8421]]}}, "measured": ["Measured at an unlisted temperature: a = 7.705 Å, b = 12.682 Å and c = 17.821 Å (Morris et al., Chemistry of Materials, 2013; COD 4001810). The relaxed volume is 6.2% larger. In the measured cell, the relaxed fractional coordinates put every atom within 0.17 Å of its measured place. One Cs atom's nearest Cs in the measured crystal lies at 4.33 Å, and in the relaxed one those two lie 4.62 Å apart. Either the calculation or the measurement may be at fault, since published coordinates are often much less sure than the cell."], "notes_on_the_results": {"notes": ["Relaxed Cs₂CdGe₃Se₈: space group P2_12_12_1, 56 atoms in the primitive cell, 33.02 Å³ per atom, 4.41 g/cm³", "Neighbours: Cs1 has 10 Se at 3.65 to 4.50 Å and 5 Ge at 4.46 to 4.75 Å [1 more Se at 4.98 Å]. Cs2 has 9 Se at 3.68 to 4.01 Å. Cd has 4 Se (2 at 2.65, 1 at 2.66 and 1 at 2.67 Å) [CdSe₄ tetrahedron, angles 99 to 116°]. Ge1, Ge2 and Ge3 have 4 Se at 2.30 to 2.43 Å [GeSe₄ tetrahedron, angles 97 to 117°]. Se1 and Se7 have 2 Ge at 2.38 to 2.43 Å (83 to 102° apart) and 3 Cs at 3.81 to 4.34 Å. Se2 has 2 Ge at 2.38 and 2.43 Å (103° apart) and 3 Cs (1 at 3.75, 1 at 3.87 and 1 at 4.50 Å). Se3 and Se6 have 1 Ge at 2.30 to 2.32 Å, 1 Cd at 2.65 to 2.66 Å (Ge–Se–Cd 96 to 104°) and 2 Cs at 3.65 to 3.83 Å. Se4 has 1 Ge at 2.31 Å, 1 Cd at 2.67 Å (Ge–Se–Cd 97°) and 3 Cs (1 at 3.85, 1 at 3.94 and 1 at 4.01 Å). Se5 has 2 Ge at 2.40 and 2.41 Å (83° apart) and 2 Cs at 3.93 and 4.13 Å. Se8 has 1 Ge at 2.31 Å, 1 Cd at 2.65 Å (Ge–Se–Cd 104°) and 1 Cs at 3.72 Å. The shortest Ge–Ge distance is 3.19 Å and Cd–Ge 3.71 Å.", "Formation energy: −0.758 eV per atom, from bcc Cs (space group Im-3m), hcp Cd (space group P6_3/mmc), Ge (space group Fd-3m) and trigonal Se (space group P3_121).", "Magnetism: no moments survive from a start with parallel spins.", "Band gap (r²SCAN): 1.98 eV, direct, at a point near k = (0, 0.22, 0). Here k is in the reciprocal axes of the conventional cell."]}, "run_times": {"this_calculation": ["The learned potential PET-MAD, first guess at the structure, which DFT may not use (56 atoms): 22 s on 4 vCPUs (AMD EPYC).", "r²SCAN single point, 2 runs (56 atoms): 84 s (45 k-points) and 89 s (6 k-points, spin-polarised) on 16 vCPUs.", "r²SCAN relaxation (56 atoms, 6 k-points, 6 steps): 54 s on 16 vCPUs (Intel Xeon).", "r²SCAN single point with band energies, 3 runs (56 atoms, 6 k-points): from 76 s (bands at 14 k-points) to 3.6 min (bands at 8 k-points) on 16 vCPUs, summing to 7.0 min.", "Together these used 2.9 vCPU-hours."]}}